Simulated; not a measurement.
{"formula": "Ba3Co(CN)3", "space_group": "P6_3/m", "property": "large polarons", "method": {"name": "r²SCAN, by Fröhlich's model and Feynman's solution of it, from the band masses, the Born charges and the vibrations at Γ", "program": "dft", "known_error": "In our tests on six simple semiconductors and halides, the electrons' coupling lay within 20% of the value that follows from measurements in five (listed by Devreese, arXiv:cond-mat/0004497) and was half of it in CuCl (whose measured phonon we took from memory), and holes, edges of d or f bands and compounds of Pb, Bi or Po weren't tested."}, "notes": ["Masses are in electron masses, at the polar phonons' energy from each band edge, and α is the Fröhlich coupling. The model leaves out short-range forces, which can trap a carrier whatever its α."], "caution": "Some of these results are doubtful; see the notes after them.", "structure": {"cell": {"a": 9.069, "c": 5.775}, "sites": [["Ba", "6h", 0.3775, 0.0691, 0.25], ["Co", "2c", "1/3", "2/3", 0.25], ["C", "6h", 0.156, 0.6941, 0.25], ["N", "6h", 0.0317, 0.7155, 0.25]], "relaxed_in": "r²SCAN", "starting_structure": "a calculated one from the Materials Project"}, "values": {"electron_frohlich_coupling": 1.84, "electron_polaron_binding_meV": 65, "electron_polaron_mass_m_e": 1.4, "hole_frohlich_coupling": 2.49, "hole_polaron_binding_meV": 90, "hole_polaron_mass_m_e": 3.2, "mean_longitudinal_polar_phonon_meV": 35}, "ground_state": {"method": "r²SCAN", "program": "dft", "energy_above_hull_meV_per_atom": 0, "magnetic_order": "none"}, "notes_on_the_results": {"notes": ["ε∞ is 6.21 and ε₀ is 13.9, and 1/ε∞ − 1/ε₀, as a mean over directions, is 0.0892. The longitudinal polar modes that screen most lie between 20 and 76 meV. One mean stands for them only roughly.", "Electrons, at Γ: the conductivity mass is 0.97, and α uses ⟨√m⟩² = 0.98. Summed over the polar modes, α is 1.84, and with a mean phonon of 34 meV the length √(ħ/2mω) is 10.6 Å. The polaron is bound by 65.0 meV, and its mass is 1.4.", "Holes, at H: the conductivity mass is 1.7, and α uses ⟨√m⟩² = 1.8, over 2 bands. Summed over the polar modes, α is 2.49, and with a mean phonon of 35 meV the length √(ħ/2mω) is 7.7 Å. The polaron is bound by 89.7 meV, and its mass is 3.2. With the band's anisotropy, the coupling is taken to add to the polaron's mass as α = 2.87 would in a round band. The bands' mixing, which is left out, would make the polaron heavier. By direction and band, the masses run from about 0.76 to 5.9 or more, so one mass stands for them only roughly.", "With so narrow a calculated gap, ε∞ and a light band's mass can be far off, and the polarons' values with them.", "The remaining notes are on the crystal's structure and ground state.", "At its size, the gap in r²SCAN is typically 20 to 40% too narrow, by our tests, and can be under half the real one."]}, "run_times": {"this_property": ["r²SCAN DFPT Γ-point phonons, permittivity and Born charges with their ground state (20 atoms, 96 k-points, further k-points of its own for the field's response): 2.1 min on 16 vCPUs (AMD EPYC).", "r²SCAN single point with band energies, 2 runs (20 atoms, 96 k-points): 10 s (bands at 71 k-points) and 17 s (bands at 49 k-points) on 16 vCPUs.", "r²SCAN single point with band energies (20 atoms, 96 k-points, bands at 1 k-point): 20 s on 4 vCPUs (Intel Xeon).", "Together these used 42 vCPU-minutes."]}}